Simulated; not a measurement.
{"formula": "Fe5O3F7", "space_group": "C2", "property": "orbital make-up of the electronic states", "method": {"name": "r²SCAN+U (U = 2.5 eV on Fe), with Löwdin's projections of the states", "program": "our DFT code", "known_error": "In our tests on eleven compounds of Cr to Ni, VASP's U, which acts on other orbitals than our DFT code's, gave the d states 1 to 9 points more of the valence edge, in one made the lowest empty state another band's, and moved the d states' centre up by up to 0.4 eV and the anion's p down by up to 0.6 in the five where those were compared, while another choice of orbitals often changes a share by 10 to 60% of itself."}, "notes": ["Our DFT code projects the states on free atoms' orbitals, made orthogonal by Löwdin's method, and our own script averages over energy, so counts and shares are approximate.", "A shell's centre is the mean energy of the middle 80% of its filled states, over all its element's atoms, and its marks are the means around their 10% and 90% points. Its count includes its share of the bonds, so a formally empty shell has one too.", "What a shell has below the lowest energy that is counted, as in the 2s bands of N, O and F, is left out, so its count can be short.", "Energies are from the valence-band top, and states are counted down to −12 eV. A shell may have gaps between its marks, so its centre is a mean and needn't be a level. Weight in a distant band can pull a mark far out, and the centre too.", "The U lowers the filled states of the shell that it acts on and raises the empty ones, so these figures depend on its size.", "The shares of the highest filled and the lowest empty state are means over any states that are degenerate with them. Those within 0.3 eV can differ, since a flatter band nearby can outweigh that state.", "The rest of the states lies in shells that aren't named, such as most elements' outer s, or in no orbital, as between the atoms. Most metals' empty p shells aren't projected on, so their neighbours' counts and shares take in part of that weight.", "The remaining notes are on the crystal's structure and ground state.", "In our tests on five chlorides and bromides, the gap in r²SCAN with a U was up to 1.5 eV too narrow. We have tested no fluoride, whose gap may be several eV too narrow.", "r²SCAN+U can choose the wrong magnetic order, or give one to a crystal that really has none."], "caution": "The crystal's structure or ground state is in some doubt; see the notes after the results.", "values": {"filled_shells": {"Fe 3d": {"electrons_per_atom": 5.8, "centre_eV": -5.55, "lower_mark_eV": -8.5, "upper_mark_eV": -1.5}, "O 2p": {"electrons_per_atom": 5.2, "centre_eV": -3.72, "lower_mark_eV": -7.0, "upper_mark_eV": -2.0}, "F 2p": {"electrons_per_atom": 5.7, "centre_eV": -5.75, "lower_mark_eV": -7.8, "upper_mark_eV": -3.9}}, "shares_within_0.3_eV_of_the_valence_band_top_percent": {"Fe 3d": 95, "F 2p": 3, "O 2p": 2, "the rest": 1}, "shares_within_0.3_eV_of_the_conduction_band_bottom_percent": {"Fe 3d": 92, "O 2p": 4, "F 2p": 3, "the rest": 1}, "shares_of_the_highest_filled_state_percent": {"Fe 3d": 94, "O 2p": 3, "F 2p": 2, "the rest": 1}, "shares_of_the_lowest_empty_state_percent": {"Fe 3d": 92, "O 2p": 3, "F 2p": 2, "the rest": 3}, "other_spins_edge_below_the_valence_band_top_eV": 1.13, "other_spins_edge_above_the_conduction_band_bottom_eV": 0.23, "top_and_bottom_have_opposite_spins": true}, "structure": {"cell": {"a": 6.713, "b": 6.588, "c": 15.586, "beta": 90.16}, "sites": [["Fe", "2a", 0, 0, 0], ["Fe", "2b", 0, 0.4805, 0.5], ["Fe", "4c", 0.0016, 0.0227, 0.6015], ["Fe", "4c", 0.0021, 0.481, 0.2992], ["Fe", "4c", 0.0093, 0.0284, 0.1923], ["Fe", "4c", 0.0333, 0.4997, 0.895], ["O", "4c", 0.0006, 0.3223, 0.4], ["O", "4c", 0.0024, 0.3062, 0.7941], ["O", "4c", 0.1791, 1.0021, 0.0968], ["F", "2a", 0, 0.2997, 0], ["F", "2a", 0, 0.7003, 0], ["F", "4c", -0.0002, 0.7127, 0.4006], ["F", "4c", 0.0056, 0.7168, 0.7888], ["F", "4c", 0.2014, 0.0107, 0.7075], ["F", "4c", 0.2083, 0.0042, 0.9009], ["F", "4c", 0.2014, 0.0096, 0.294], ["F", "4c", 0.2078, 0.0176, 0.4998]], "relaxed_in": "r²SCAN+U (U = 2.5 eV on Fe)", "starting_structure": "a calculated one from the Materials Project"}, "ground_state": {"method": "r²SCAN+U", "program": "our DFT code", "energy_above_hull_meV_per_atom": 36, "magnetic_order": "ferrimagnetic", "kind_of_order_is_decided_in_this_method": false}, "notes_on_the_results": {"notes": ["The remaining notes are on the crystal's structure and ground state.", "The magnetic order is undecided, since the lowest states are too close to rank with confidence.", "The gap depends on the order: in r²SCAN+U and on the same k-points, another state, with opposed spins and no net moment, has a gap that is 0.06 eV narrower.", "The electrons with a U may settle in several states, and this is the lowest that a search found in this cell."]}, "run_times": {"this_property": ["Our DFT code, r²SCAN+U single point with density of states (30 atoms, 108 k-points, 576-point k-mesh for the density of states, spin-polarised): 4.5 min on 16 vCPUs (AMD EPYC)."]}}